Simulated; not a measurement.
{"formula": "Tl2CdSnSe4", "space_group": "I-42m", "property": "an insulator's gap by GW with its levels iterated, and r²SCAN's screening held", "method": {"name": "evGW₀, starting from the crystal as relaxed in r²SCAN+rVV10", "program": "VASP 6.6.1; our DFT code", "as_run": ["evGW₀, by VASP on top of our DFT code's G₀W₀, on the structure that r²SCAN+rVV10 relaxed in our DFT code, without spin–orbit coupling or phonons. The levels in G are iterated, while the orbitals and the screening stay r²SCAN's."], "by_quantity": ["band gap, least direct gap: evGW₀"], "in_general": "The quasiparticle levels are put back into the Green's function until they reproduce themselves, while the orbitals and the screening stay r²SCAN's. That suits s and p semiconductors, and fails where r²SCAN's bands are poor. Spin–orbit coupling and phonons are left out. On nine simple solids it missed measured gaps, with phonons' effect removed, by 0.1 eV on average and 0.4 at worst. Our DFT code calculates the first step and VASP the further cycles. Our own scripts extrapolate the first step in plane waves and k-points, add the cycles' change, and interpolate onto denser bands."}, "notes": ["evGW₀, by VASP on top of our DFT code's G₀W₀, on the structure that r²SCAN+rVV10 relaxed in our DFT code, without spin–orbit coupling or phonons. The levels in G are iterated, while the orbitals and the screening stay r²SCAN's."], "structure": {"cell": {"a": 8.045, "c": 6.885}, "sites": [["Tl", "4c", 0, 0.5, 0], ["Cd", "2a", 0, 0, 0], ["Sn", "2b", 0, 0, 0.5], ["Se", "8i", 0.1739, 0.1739, 0.2655]], "relaxed_in": "r²SCAN+rVV10", "starting_structure": "a calculated one, made by putting other elements into a structure from the Materials Project or the Crystallography Open Database and relaxing it with the learned potential PET-OMat"}, "values": {"band_gap_by_evGW₀_in_eV": 1.63, "least_direct_gap_by_evGW₀_in_eV": 1.63}, "notes_on_the_results": {"notes": ["Band gap by evGW₀: 1.63 eV, direct, at the zone-boundary point k = (1, 0, 0). Here k is in the reciprocal axes of the conventional cell.", "Between the two edge states r²SCAN gives a gap of 0.96 eV, one step of GW from it gives 1.56 and evGW₀ gives 1.63.", "One step keeps only the share Z of the correction, 0.77 at the top and 0.81 at the bottom, and iterating the levels restores part of the rest.", "Convergence: the first step is our DFT code's, extrapolated in its k-mesh and basis, with a remainder that is fitted to higher cutoffs in small cells. What the cycles add to it is VASP's, on 8 k-points with the screening cut off at 100 eV. The numerical error is about ±0.09 eV, its largest part from the first step's extrapolations.", "Spin–orbit coupling narrows r²SCAN's gap by 0.23 eV, which isn't included."], "on_the_method": {"caveats": ["The numerical error is about ±0.09 eV, its largest part from the first step's extrapolations."], "uncertainty_of_the_calculation": {"band gap": "0.09 eV"}}}, "run_times": {"this_calculation": ["Our DFT code, G₀W₀@r²SCAN quasiparticle energies with their ground state, 4 runs (8 atoms): from 17 s (4 k-points, 568 bands, 100 eV screening cutoff) to 64 s (32 k-points, 568 bands, 100 eV screening cutoff) on 4 vCPUs (AMD EPYC), summing to 2.9 min.", "Our DFT code, G₀W₀@r²SCAN quasiparticle energies with their ground state, 2 runs (8 atoms): 55 s (4×4×4 k-mesh, 568 bands, 100 eV screening cutoff) and 79 s (4 k-points, 2,195 bands, 260 eV screening cutoff) on 16 vCPUs (AMD EPYC).", "Our DFT code, r²SCAN single point, 2 runs (8 atoms): 10 s (45 k-points) and 12 s (192 k-points) on 4 vCPUs (AMD EPYC).", "Our DFT code, r²SCAN single point with band energies, 2 runs (8 atoms, 5×5×5 k-mesh): 12 s (bands at 3 k-points) and 16 s (bands at 59 k-points) on 4 vCPUs (AMD EPYC).", "Our DFT code, r²SCAN+SOC single point with band energies (8 atoms, 4×4×4 k-mesh, with a search for the band edges over many further k-points): 25 s on 16 vCPUs (AMD EPYC)."]}}